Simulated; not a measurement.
{"formula": "Ca8Pd2Sn", "space_group": "C2/m", "property": "relaxed structure and formation energy", "method": {"name": "r²SCAN", "program": "dft", "known_error": "On alloys and other crystals with few anions or none in our tests, it missed measured formation enthalpies by 0.05 eV per atom and volumes by 1.5% on average. Its competing phases and elements may have used any of our builds. Put on one zero, their energies agreed within 0.13 meV per atom in nine of ten, but about one magnetic run in fifty ended in another state."}, "notes": ["A learned potential took the relaxation's first steps, and DFT finished it. No distortion of lower symmetry was looked for, except any that an order of spins or orbitals brings, so the crystal may be unstable against one.", "The values with spin–orbit coupling rest on a further run, with no atom moved. All the others leave it out.", "The hull is built from a list of measured and predicted phases of these elements, in the same method. Most of those were relaxed by a learned potential and then loosely by DFT, which in a few left the potential's cell as it was.", "In our tests the cohesive energies of 22 transition metals missed by 0.4 eV per atom on average, and a compound carries its elements' errors in proportion.", "The states at the Fermi level are averaged over about 0.1 eV.", "A label such as Ca1 counts that element's sites, in the structure's order.", "The formation energy is relative to fcc Ca, fcc Pd (ferromagnetic in r²SCAN, unlike the real metal; the moments lower that metal by about 10 meV per Pd atom) and grey Sn.", "Our list of phases has no other structure of this formula, so none was compared.", "r²SCAN puts grey tin, the reference for Sn, about 0.1 eV per atom too far below white tin, the metal (against the real difference in Mehl et al., arXiv:2010.07168). So a metal's formation energy can be about 0.1 eV too high for each Sn atom, as our fit to measured intermetallics also finds, with a wide scatter. That changes its energy above the hull only where elemental Sn is a competing phase."], "values": {"formation_energy_eV_per_atom": -0.439, "energy_above_hull_meV_per_atom": 78, "cohesive_energy_eV_per_atom": 3.0, "band_gap_eV": 0.0, "states_at_fermi_level_per_eV_per_atom": 0.49, "unenhanced_sommerfeld_coefficient_mJ_per_K2_per_mol_of_atoms": 1.16, "density_g_per_cm3": 3.16, "volume_Å3_per_atom": 31.14, "magnetic_order": "none", "formation_energy_with_spin_orbit_eV_per_atom": -0.437, "band_gap_with_spin_orbit_eV": 0.0, "states_at_fermi_level_with_spin_orbit_per_eV_per_atom": 0.49, "dimensions_of_bonding": 3, "is_polar": false, "nearest_neighbours_Å": {"Ca–Pd": 2.97, "Ca–Sn": 3.3}, "neighbours": {"Ca1": "2 Pd at 2.97 Å (141° apart), 1 Sn at 3.30 Å and 8 Ca at 3.61 to 3.91 Å", "Ca2": "2 Pd at 3.09 Å, 1 Sn at 3.39 Å and 8 Ca at 3.53 to 3.91 Å", "Ca3": "2 Pd at 3.06 Å (109° apart), 8 Ca at 3.50 to 3.88 Å and 2 Sn at 3.74 and 3.78 Å", "Pd": "8 Ca (2 at 2.97, 4 at 3.06 and 2 at 3.09 Å) [square antiprism]", "Sn": "12 Ca at 3.30 to 3.78 Å [cuboctahedron]"}, "lowest_mixture_of_other_formulas": [{"formula": "Ca3Pd", "space_group": "Pnma", "share_of_atoms": 0.727, "formation_energy_eV_per_atom": -0.424, "structure_is_from": "the Materials Project"}, {"formula": "Ca2Sn", "space_group": "Pnma", "share_of_atoms": 0.273, "formation_energy_eV_per_atom": -0.766, "structure_is_from": "the Materials Project"}], "energy_above_that_mixture_meV_per_atom": 78}, "structure": {"cell": {"a": 9.272, "b": 13.584, "c": 5.602, "beta": 103.86}, "sites": [["Ca", "4g", 0, 0.243, 0], ["Ca", "4i", 0.3754, 0, 0.1941], ["Ca", "8j", 0.1944, 0.1321, 0.5813], ["Pd", "4h", 0, 0.3167, 0.5], ["Sn", "2a", 0, 0, 0]], "relaxed_in": "r²SCAN", "before_relaxation": {"source": "a calculated one from the Alexandria database", "space_group": "C2/m", "cell": {"a": 9.236, "b": 13.614, "c": 5.662, "beta": 104.2}, "sites": [["Ca", "4g", 0, 0.2424, 0], ["Ca", "4i", 0.376, 0, 0.194], ["Ca", "8j", 0.1954, 0.1315, 0.5817], ["Pd", "4h", 0, 0.3163, 0.5], ["Sn", "2a", 0, 0, 0]]}}, "notes_on_the_results": {"notes": ["No moments survive from a start with parallel spins."]}, "run_times": {"relaxation_and_ground_state": ["The learned potential PET-MAD, first guess at the structure, which DFT may not use (11 atoms): 10 s on 4 vCPUs (AMD EPYC).", "r²SCAN single point, 2 runs (11 atoms): 18 s (96 k-points, light settings) and 20 s (30 k-points, spin-polarised) on 4 vCPUs.", "r²SCAN single point, 2 runs (11 atoms): 14 s (96 k-points, spin-polarised, light settings) and 15 s (288 k-points) on 16 vCPUs (Intel Xeon).", "r²SCAN relaxation (11 atoms, 128 k-points, 4 steps): 14 s on 16 vCPUs (Intel Xeon).", "r²SCAN single point with band energies (11 atoms, 144 k-points, bands at 219 k-points): 29 s on 16 vCPUs (Intel Xeon).", "r²SCAN single point with density of states (11 atoms, 75 k-points, 600-point k-mesh for the density of states): 10 s on 16 vCPUs (AMD EPYC).", "r²SCAN+SOC single point with density of states (11 atoms, 75 k-points, 600-point k-mesh for the density of states): 1.8 min on 16 vCPUs (Intel Xeon).", "Together these used 53 vCPU-minutes."]}}